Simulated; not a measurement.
{"formula": "HoNiSb", "space_group": "F-43m", "property": "Seebeck coefficient against doping and temperature", "of": {"carriers": "electrons"}, "method": {"name": "Boltzmann equation at a constant relaxation time, on r²SCAN's bands with spin–orbit coupling", "program": "VASP 6.6.1 and BoltzTraP2 26.3.1", "known_error": "In our tests on 18 doped crystals with gaps under 1 eV in r²SCAN, it missed 76 measured coefficients by 24 μV/K in the median, and nine in ten by under 100."}, "notes": ["The bands are VASP's, with its own PAW files, since our DFT code can't give spin–orbit coupling with the PAW files that we made to hold 4f in the core. So their gap without the coupling can differ from the ground state's.", "BoltzTraP2 interpolated the bands from 197 k-points that symmetry leaves distinct, and misses further points near the edges by about 2 meV.", "In an intermetallic compound of a transition metal, HSE06 can make the gap far too wide.", "The undoped values hang on the gap, and the coefficient above all on the assumption that electrons and holes have the same relaxation time. At 300 K they hold only for a perfect crystal, since a real one's defects can outnumber so few carriers.", "Each mass is that of one parabolic band with as many electrons and the same conductivity or Seebeck coefficient. Those are of the electrons alone, and count the undoped crystal's own among them.", "While one sign of carrier conducts, the coefficient depends on how the relaxation time changes with energy, and not on its length. The second set of values has scattering in proportion to the density of states, which in doped crystals missed measurements by more, nearly always falling short, and sometimes had the wrong sign.", "Doping only moves the Fermi level in the static crystal's bands, which is crude at 10²¹ per cm³. Phonon drag and polarons are left out, and whether the crystal can be so doped or so heated isn't calculated.", "The remaining notes are on the crystal's structure and ground state.", "Ho is calculated as trivalent, with its 4f electrons held in the core, so their moment and levels are left out. Its PAW file is pslibrary's, regenerated with an added f projector that was set by agreement with VASP.", "The ground state's values with spin–orbit coupling are our DFT code's without it, plus the changes that VASP finds in r²SCAN, since our DFT code can't add it with our PAW files that hold 4f electrons in the core."], "caution": "Some of these results are doubtful; see the notes after them.", "structure": {"cell": {"a": 6.288}, "sites": [["Ho", "4a", 0, 0, 0], ["Ni", "4c", 0.25, 0.25, 0.25], ["Sb", "4b", 0.5, 0.5, 0.5]], "relaxed_in": "r²SCAN", "starting_structure": "a measured one from the Crystallography Open Database"}, "values": {"net_doping_per_cm3": [1e+18, 1e+19, 1e+20, 1e+21], "seebeck_coefficient_microvolt_per_K": {"300 K": [-609, -413, -218, -61], "600 K": [-14, -371, -291, -111], "900 K": [19, -62, -295, -147]}, "seebeck_coefficient_with_scattering_by_density_of_states_microvolt_per_K": {"300 K": [-574, -386, -194, -49], "600 K": [242, -154, -262, -91], "900 K": [168, 125, -207, -123]}, "conductivity_over_relaxation_time_1e18_per_ohm_m_s": {"300 K": [0.042, 0.42, 4.3, 45], "600 K": [0.32, 0.53, 4.4, 45], "900 K": [2.0, 2.0, 4.8, 45]}, "undoped_seebeck_coefficient_microvolt_per_K": {"300 K": 144, "600 K": 61, "900 K": 27}, "undoped_seebeck_coefficient_with_scattering_by_density_of_states_microvolt_per_K": {"300 K": 559, "600 K": 273, "900 K": 172}, "undoped_conductivity_over_relaxation_time_1e18_per_ohm_m_s": {"300 K": 0.0028, "600 K": 0.33, "900 K": 2.0}, "undoped_carriers_of_each_sign_per_cm3": {"300 K": 2.4e+16, "600 K": 2.9e+18, "900 K": 1.9e+19}, "fermi_level_above_the_conduction_band_bottom_eV": {"300 K": [-0.12, -0.06, 0.01, 0.15], "600 K": [-0.23, -0.17, -0.05, 0.14], "900 K": [-0.25, -0.23, -0.11, 0.12]}, "conductivity_mass_in_electron_masses": {"300 K": [0.67, 0.66, 0.66, 0.63], "600 K": [0.64, 0.64, 0.64, 0.63], "900 K": [0.64, 0.64, 0.64, 0.63]}, "seebeck_mass_in_electron_masses": {"300 K": [2.5, 2.5, 2.4, 2.1], "600 K": [2.2, 2.2, 2.2, 2.0], "900 K": [2.1, 2.1, 2.1, 2.0]}, "highest_power_factor_over_relaxation_time_1e10_W_per_m_K2_s": {"300 K": 23, "600 K": 58, "900 K": 97}, "doping_at_that_power_factor_per_cm3": {"300 K": 3e+20, "600 K": 6e+20, "900 K": 1e+21}, "seebeck_coefficient_at_that_power_factor_microvolt_per_K": {"300 K": -143, "600 K": -146, "900 K": -147}, "gap_of_these_bands_eV": 0.39}, "ground_state": {"method": "r²SCAN", "program": "our DFT code", "energy_above_hull_meV_per_atom": 0, "magnetic_order_without_4f_moments": "none"}, "notes_on_the_results": {"notes": ["The undoped crystal's own electrons and holes change the coefficient by 10 μV/K or more up to 10¹⁹ per cm³ at 600 K and up to 10²⁰ at 900 K, and the second set's often at heavier doping and lower temperature too. Those values, of which some even have their sign reversed, hang on the gap, and on giving electrons and holes the same relaxation time. In our DFT code and without spin–orbit coupling, HSE06 gives these bands a gap of 0.44 eV.", "The bands have a gap of 0.39 eV, against a gap of 0.40 eV without spin–orbit coupling. The 4f electrons of Ho are held in the core. That leaves out their moments, which would scatter the carriers, and their levels, which may lie in the gap and trap them.", "Within 0.3 eV of their bottom, the conduction bands have minima at X (3 valleys). Valleys with a barrier of under 15 meV between them count as one.", "The highest power factor is sought among the dopings of 10¹⁷ to 10²¹ per cm³ that give the coefficient the carriers' own sign, and leave the Fermi level within 0.5 eV of the gap. At 900 K it is still rising at one of those limits.", "The remaining notes are on the crystal's structure and ground state.", "Without spin–orbit coupling, a narrow gap in r²SCAN of a compound of Sb, Te, Hg or Tl can be too wide as well as too narrow."]}, "run_times": {"this_property": ["VASP, r²SCAN single point, 2 runs (3 atoms): 26 s (4×4×4 k-mesh, light settings) and 72 s (7×7×7 k-mesh) on 4 vCPUs (AMD EPYC).", "VASP, r²SCAN single point with band energies (3 atoms, 7×7×7 k-mesh, bands at 99 k-points): 2.1 min on 4 vCPUs (AMD EPYC).", "VASP, r²SCAN+SOC single point with band energies, 4 runs (3 atoms, 7×7×7 k-mesh): from 11 min (bands at 35 k-points) to 22 min (bands at 92 k-points) on 4 vCPUs, summing to 66 min.", "BoltzTraP2, band interpolation and Boltzmann transport (3 atoms, 12 bands, 197 irreducible k-points): 25 s on 4 vCPUs (AMD EPYC).", "BoltzTraP2, band interpolation and search for valleys (3 atoms, 12 bands, 197 irreducible k-points): 32 s on 4 vCPUs (AMD EPYC).", "Together these used 4.7 vCPU-hours."]}}